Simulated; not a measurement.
{"series": "Ions by the loss of Cl from RuHₙCl2, in the gas", "what_changes": "the number of H ligands, n", "about": "These values are gathered from the members' own records, and the series may have further members that aren't given here. A pair of members is compared in the methods that have both. The methods disagree on it if two put it in opposite orders, each by more than any stated margin, and it's otherwise too close to tell if one is within that margin. Signs are counted likewise. A percentage is null where the mean size is within the margin. Agreement between methods doesn't show that they're right.", "quantities": [{"quantity": "the threshold at 0 K of dissociative attachment, with the electron on what is lost, in eV", "methods_and_checks": ["A threshold is the least energy that an electron has to bring for the parts at rest, with no barrier or resonance calculated, and a negative one means that the step gives out energy. Single points in PySCF, in a triple-zeta basis with diffuse functions (quadruple zeta for CCSD(T)), on ωB97X-D3(BJ) structures, with a shared spin–orbit shift and, unless the value is vertical, zero-point energy. A member may never have been made. Each ion has the lowest form that any start reached. Other isomers weren't searched for, and may lie lower. Thresholds of attachment aren't checked against measurements."], "members": [{"member": "e⁻ + RuCl2 → RuCl + Cl⁻", "ωB97M-V": 0.23, "PBE0-D3(BJ)": 0.48, "r²SCAN-D4": 0.65, "B2GP-PLYP-D3(BJ)": 0.41, "CCSD(T)": 0.53}, {"member": "e⁻ + RuHCl2 → RuHCl + Cl⁻", "note": "The methods disagree on the spin of RuHCl: the triplet is lower in ωB97M-V, by up to 0.05 eV. The relaxed RuHCl is taken as the quintet in every method.", "ωB97M-V": 0.22, "PBE0-D3(BJ)": 0.36, "r²SCAN-D4": 0.53, "B2GP-PLYP-D3(BJ)": 0.33, "CCSD(T)": 0.29}, {"member": "e⁻ + RuH2Cl2 → RuH2Cl + Cl⁻", "note": "One start of RuH2Cl rearranged or fell apart, and ended 0.3 eV lower in the search's def2-SVP. The values are for the intact form.", "ωB97M-V": 0.03, "PBE0-D3(BJ)": 0.31, "r²SCAN-D4": 0.49, "B2GP-PLYP-D3(BJ)": 0.27, "CCSD(T)": 0.26}], "agreement": {"margin": 0.05, "all methods": {"on_each_member's_sign": {"agree": 2, "disagree": 0, "too_close_to_tell": 1}, "on_each_pair's_order": {"agree": 1, "disagree": 0, "too_close_to_tell": 2}}, "PBE0-D3(BJ) against ωB97M-V": {"on_each_member's_sign": {"agree": 2, "disagree": 0, "too_close_to_tell": 1}, "on_each_pair's_order": {"agree": 1, "disagree": 0, "too_close_to_tell": 2}, "mean_difference": 0.223, "mean_absolute_difference_as_percent_of_the_mean_size": 139.6, "mean_absolute_difference_in_changes_between_members_as_percent_of_their_mean_size": 70.0}, "r²SCAN-D4 against ωB97M-V": {"on_each_member's_sign": {"agree": 2, "disagree": 0, "too_close_to_tell": 1}, "on_each_pair's_order": {"agree": 1, "disagree": 0, "too_close_to_tell": 2}, "mean_difference": 0.397, "mean_absolute_difference_as_percent_of_the_mean_size": 247.9, "mean_absolute_difference_in_changes_between_members_as_percent_of_their_mean_size": 75.0}, "B2GP-PLYP-D3(BJ) against ωB97M-V": {"on_each_member's_sign": {"agree": 2, "disagree": 0, "too_close_to_tell": 1}, "on_each_pair's_order": {"agree": 2, "disagree": 0, "too_close_to_tell": 1}, "mean_difference": 0.177, "mean_absolute_difference_as_percent_of_the_mean_size": 110.4, "mean_absolute_difference_in_changes_between_members_as_percent_of_their_mean_size": 65.0}, "CCSD(T) against ωB97M-V": {"on_each_member's_sign": {"agree": 2, "disagree": 0, "too_close_to_tell": 1}, "on_each_pair's_order": {"agree": 1, "disagree": 0, "too_close_to_tell": 2}, "mean_difference": 0.2, "mean_absolute_difference_as_percent_of_the_mean_size": 125.0, "mean_absolute_difference_in_changes_between_members_as_percent_of_their_mean_size": 115.0}}}, {"quantity": "the threshold at 0 K of dissociative ionisation, in eV", "methods_and_checks": ["A threshold is the least energy that an electron has to bring for the parts at rest, with no barrier or resonance calculated, and a negative one means that the step gives out energy. Single points in PySCF, in a triple-zeta basis with diffuse functions (quadruple zeta for CCSD(T)), on ωB97X-D3(BJ) structures, with a shared spin–orbit shift and, unless the value is vertical, zero-point energy. A member may never have been made. Each ion has the lowest form that any start reached. Other isomers weren't searched for, and may lie lower. The check that follows covers only the members that are marked as within it. On 16 measured thresholds of dissociative ionisation (of halomethanes, three hydrides and three carbonyls), ωB97M-V is off by a mean of 0.25 eV (2.1%), which passes the limit of 3% that was set beforehand, as do its trends."], "members": [{"member": "e⁻ + RuCl2 → RuCl⁺ + Cl + 2 e⁻", "ωB97M-V": 12.11, "PBE0-D3(BJ)": 12.15, "r²SCAN-D4": 12.27, "B2GP-PLYP-D3(BJ)": 12.09, "CCSD(T)": 12.17}, {"member": "e⁻ + RuHCl2 → RuHCl⁺ + Cl + 2 e⁻", "ωB97M-V": 12.29, "PBE0-D3(BJ)": 12.32, "r²SCAN-D4": 12.45, "B2GP-PLYP-D3(BJ)": 12.28, "CCSD(T)": 12.31}, {"member": "e⁻ + RuH2Cl2 → RuH2Cl⁺ (rearranged) + Cl + 2 e⁻", "note": "RuH2Cl⁺ has 1 new H–H contact at a bonding distance (0.78 Å). So this value isn't comparable with an intact ion's. The triplet of RuH2Cl⁺ lies too close to its quintet to be sure of its spin.", "ωB97M-V": 11.86, "PBE0-D3(BJ)": 11.96, "r²SCAN-D4": 12.33, "B2GP-PLYP-D3(BJ)": 11.94, "CCSD(T)": 11.97}], "agreement": {"margin": 0.05, "all methods": {"on_each_member's_sign": {"agree": 3, "disagree": 0}, "on_each_pair's_order": {"agree": 2, "disagree": 1}}, "PBE0-D3(BJ) against ωB97M-V": {"on_each_member's_sign": {"agree": 3, "disagree": 0}, "on_each_pair's_order": {"agree": 3, "disagree": 0}, "mean_difference": 0.0567, "mean_absolute_difference_as_percent_of_the_mean_size": 0.5, "mean_absolute_difference_in_changes_between_members_as_percent_of_their_mean_size": 16.3}, "r²SCAN-D4 against ωB97M-V": {"on_each_member's_sign": {"agree": 3, "disagree": 0}, "on_each_pair's_order": {"agree": 2, "disagree": 1}, "mean_difference": 0.263, "mean_absolute_difference_as_percent_of_the_mean_size": 2.2, "mean_absolute_difference_in_changes_between_members_as_percent_of_their_mean_size": 72.1}, "B2GP-PLYP-D3(BJ) against ωB97M-V": {"on_each_member's_sign": {"agree": 3, "disagree": 0}, "on_each_pair's_order": {"agree": 3, "disagree": 0}, "mean_difference": 0.0167, "mean_absolute_difference_as_percent_of_the_mean_size": 0.3, "mean_absolute_difference_in_changes_between_members_as_percent_of_their_mean_size": 23.3}, "CCSD(T) against ωB97M-V": {"on_each_member's_sign": {"agree": 3, "disagree": 0}, "on_each_pair's_order": {"agree": 3, "disagree": 0}, "mean_difference": 0.0633, "mean_absolute_difference_as_percent_of_the_mean_size": 0.5, "mean_absolute_difference_in_changes_between_members_as_percent_of_their_mean_size": 20.9}}}, {"quantity": "the threshold at 0 K of dissociative attachment, with the electron on what remains, in eV", "methods_and_checks": ["A threshold is the least energy that an electron has to bring for the parts at rest, with no barrier or resonance calculated, and a negative one means that the step gives out energy. Single points in PySCF, in a triple-zeta basis with diffuse functions (quadruple zeta for CCSD(T)), on ωB97X-D3(BJ) structures, with a shared spin–orbit shift and, unless the value is vertical, zero-point energy. A member may never have been made. Each ion has the lowest form that any start reached. Other isomers weren't searched for, and may lie lower. Thresholds of attachment aren't checked against measurements."], "members": [{"member": "e⁻ + RuCl2 → RuCl⁻ + Cl", "ωB97M-V": 2.57, "PBE0-D3(BJ)": 2.67, "r²SCAN-D4": 2.71, "B2GP-PLYP-D3(BJ)": 2.52, "CCSD(T)": 2.48}, {"member": "e⁻ + RuHCl2 → RuHCl⁻ + Cl", "ωB97M-V": 1.45, "PBE0-D3(BJ)": 1.78, "r²SCAN-D4": 2.0, "B2GP-PLYP-D3(BJ)": 1.55, "CCSD(T)": 1.55}, {"member": "e⁻ + RuH2Cl2 → RuH2Cl⁻ + Cl", "ωB97M-V": 1.23, "PBE0-D3(BJ)": 1.54, "r²SCAN-D4": 1.78, "B2GP-PLYP-D3(BJ)": 1.43, "CCSD(T)": 1.38}], "agreement": {"margin": 0.05, "all methods": {"on_each_member's_sign": {"agree": 3, "disagree": 0}, "on_each_pair's_order": {"agree": 3, "disagree": 0}}, "PBE0-D3(BJ) against ωB97M-V": {"on_each_member's_sign": {"agree": 3, "disagree": 0}, "on_each_pair's_order": {"agree": 3, "disagree": 0}, "mean_difference": 0.247, "mean_absolute_difference_as_percent_of_the_mean_size": 14.1, "mean_absolute_difference_in_changes_between_members_as_percent_of_their_mean_size": 17.2}, "r²SCAN-D4 against ωB97M-V": {"on_each_member's_sign": {"agree": 3, "disagree": 0}, "on_each_pair's_order": {"agree": 3, "disagree": 0}, "mean_difference": 0.413, "mean_absolute_difference_as_percent_of_the_mean_size": 23.6, "mean_absolute_difference_in_changes_between_members_as_percent_of_their_mean_size": 30.6}, "B2GP-PLYP-D3(BJ) against ωB97M-V": {"on_each_member's_sign": {"agree": 3, "disagree": 0}, "on_each_pair's_order": {"agree": 3, "disagree": 0}, "mean_difference": 0.0833, "mean_absolute_difference_as_percent_of_the_mean_size": 6.7, "mean_absolute_difference_in_changes_between_members_as_percent_of_their_mean_size": 18.7}, "CCSD(T) against ωB97M-V": {"on_each_member's_sign": {"agree": 3, "disagree": 0}, "on_each_pair's_order": {"agree": 3, "disagree": 0}, "mean_difference": 0.0533, "mean_absolute_difference_as_percent_of_the_mean_size": 6.5, "mean_absolute_difference_in_changes_between_members_as_percent_of_their_mean_size": 17.9}}}]}